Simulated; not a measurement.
{"formula": "FeRh5Ir6", "space_group": "Immm", "property": "Mössbauer parameters", "of": {"nucleus": "193Ir"}, "method": {"name": "r²SCAN", "program": "dft", "known_error": "These runs use the DFT code's usual PAW data, as the ground state did."}, "notes": ["The hyperfine field rests on the calculated magnetic order, leaves out its orbital and dipolar parts, which can be as large, and isn't given as a value. It has hardly been tested at this nucleus, and may be several times off.", "Spin–orbit coupling is left out, which can move the gradients at and beside Ir. In our tests it moved some heavy elements' by next to nothing, and Bi's in Bi₂Se₃ by over half.", "The gradients are those of the magnetic state, whose order, uneven filling of the orbitals or slight distortion can give a site a gradient or an asymmetry that the structure's symmetry forbids.", "Where the asymmetry is near 1, the signs and Vzz's axis say little.", "The remaining notes are on the crystal's structure and ground state.", "r²SCAN puts the magnetic metals Cr, Fe and Co too low in energy beside many of their compounds, so one that has been made can seem unstable, most of all where that element is among its competing phases.", "r²SCAN can give a metal moments that are too large, or that the real one lacks, and can choose the wrong order."], "caution": "Some of these results are doubtful; see the notes after them.", "values": {"sites": {"Ir1": {"isomer_shift_mm_per_s": 0.5, "quadrupole_splitting_mm_per_s": -0.61, "Vzz_1e21_V_per_m2": -3.7, "asymmetry": 0.63, "Vzz_axis": "along c", "contact_hyperfine_field_T": null}, "Ir2": {"isomer_shift_mm_per_s": 0.48, "quadrupole_splitting_mm_per_s": -0.42, "Vzz_1e21_V_per_m2": -2.38, "asymmetry": 0.94, "Vzz_axis": "along a", "contact_hyperfine_field_T": null}}, "mean_isomer_shift_mm_per_s": 0.49}, "structure": {"cell": {"a": 3.816, "b": 7.618, "c": 11.438}, "sites": [["Fe", "2a", 0, 0, 0], ["Rh", "2d", 0.5, 0, 0.5], ["Rh", "4i", 0, 0, 0.3339], ["Rh", "4j", 0.5, 0, 0.1656], ["Ir", "4h", 0, 0.2517, 0.5], ["Ir", "8l", 0, 0.2483, 0.1661]], "relaxed_in": "r²SCAN", "starting_structure": "a calculated one from the Alexandria database"}, "ground_state": {"method": "r²SCAN", "program": "dft", "energy_above_hull_meV_per_atom": 25, "magnetic_order": "antiferromagnetic"}, "notes_on_the_results": {"notes": ["The parameters are for atoms at rest. Velocities are for the γ ray of 73 keV. The splitting has the sign of eQVzz, for the ground level's tabulated quadrupole moment Q of +751 mb (Stone, IAEA, INDC(NDS)-0833, 2021). A site's number counts its element's sites in the structure's order.", "At Ir1 the calculation gives a contact hyperfine field of size 25.4 T.", "At Ir2, a coarser mesh of k-points changes the quadrupole splitting by 0.02 mm/s.", "At Ir2 the calculation gives a contact hyperfine field of size 13.8 T.", "By Löwdin's projections in the DFT code, Ir1's d orbitals hold 7.89 electrons, and dxy + dx²−y² − (dxz + dyz)/2 − dz² is +0.04, with z along the axis of Vzz; Ir2's d orbitals hold 7.88 electrons, and dxy + dx²−y² − (dxz + dyz)/2 − dz² is +0.03, with z along the axis of Vzz. These counts move charge from anions to cations, so they compare only between sites with like neighbours, and to about 0.03 electron. A positive imbalance makes Vzz more positive, but uneven p orbitals, which aren't counted, often outweigh it.", "The isomer shift is against Ir metal, from the density at the nucleus by a straight line that is fitted to the measured shifts of 7 sites. So few sites make the known error itself unsure, and five of them are complex ions, which we calculated in salts of our own choice."]}, "run_times": {"this_property": ["r²SCAN single point with electric field gradients (24 atoms, 528 k-points, spin-polarised): 4.4 min on 16 vCPUs (Intel Xeon).", "r²SCAN single point with electric field gradients on a coarser k-mesh as a check (24 atoms, 270 k-points, spin-polarised): 2.7 min on 16 vCPUs (Intel Xeon).", "r²SCAN single point (24 atoms, 270 k-points, spin-polarised): 2.2 min on 16 vCPUs (AMD EPYC).", "Together these used 2.5 vCPU-hours."]}}